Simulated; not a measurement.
{"formula": "BaGeAs2", "space_group": "I-42d", "property": "phonon spectrum", "method": {"name": "harmonic phonons by finite displacements in r²SCAN+rVV10", "program": "The DFT code for the forces and phonopy 4.13 for the dynamical matrices, with our own scripts for the force constants, their interpolation and the sums", "known_error": "In our tests of r²SCAN on insulators without moments, the highest optical frequency at Γ, without any longitudinal shift, was typically 1.3% from the measured one (91 crystals) and the entropy at 298 K 1.2% (62), with nine in ten within about 6 and 4%, but one soft polar mode was 30% too low. Those tests had phonopy's usual interpolation, and not this one, which hasn't been tested against measurement. It's least sure for the softest sound waves, which it can make too stiff or too soft, and so for the displacements, above all in layers, chains or molecules."}, "notes": ["The force constants are from frozen waves at 4 distinct wavevectors, on a superlattice that is at least 13 Å across.", "The LO–TO splitting is from Born charges and ε∞ found by perturbation theory with r²SCAN.", "The optical frequencies at Γ are without the shift of the longitudinal modes.", "The sums over the modes are given whether or not the crystal survives to each temperature, and leave out anharmonicity and thermal expansion.", "An instability between the calculated wavevectors could be missed, as could a weak one to a uniform strain.", "The Debye temperature is that of a Debye spectrum with the same mean frequency, and can lie far from the usual one, which rests on the sound waves.", "Wavevectors q are in the reciprocal axes of the conventional cell."], "caution": "The crystal's structure or ground state is in some doubt; see the notes after the results.", "values": {"has_imaginary_modes": false, "highest_frequency_cm-1": 285, "optical_frequencies_at_gamma_cm-1": [62, 62, 64, 69, 78, 79, 79, 102, 102, 106, 129, 129, 157, 167, 211, 227, 233, 256, 256, 268, 268], "highest_longitudinal_frequency_at_gamma_cm-1": 285, "frequencies_at_zone_boundary_cm-1": {"q = (0, 0, 1)": [13, 13, 54, 54, 56, 56, 78, 78, 96, 96, 99, 99, 117, 117, 142, 142, 193, 193, 235, 235, 264, 264, 267, 267], "q = (1/2, 1/2, 0)": [41, 41, 55, 55, 63, 63, 74, 74, 87, 87, 104, 104, 114, 114, 144, 144, 190, 190, 230, 230, 264, 264, 269, 269], "q = (1/2, 0, 1/2)": [45, 49, 55, 55, 61, 63, 71, 79, 89, 94, 95, 102, 108, 121, 127, 150, 180, 204, 225, 232, 263, 266, 267, 270]}, "dispersion_cm-1": {"(ζ, 0, 0)": {"ζ = 0": [0, 0, 0, 62, 63, 64, 69, 78, 79, 79, 102, 106, 111, 129, 141, 157, 167, 211, 227, 233, 256, 259, 268, 285], "ζ = 1/4*": [19, 23, 47, 60, 65, 70, 70, 72, 80, 82, 94, 107, 111, 127, 136, 156, 172, 208, 227, 232, 259, 260, 267, 282], "ζ = 1/2*": [30, 38, 55, 58, 66, 71, 74, 82, 86, 89, 92, 99, 109, 123, 129, 150, 184, 202, 227, 232, 263, 263, 266, 276], "ζ = 3/4*": [24, 35, 47, 54, 61, 64, 74, 81, 92, 96, 96, 101, 118, 120, 131, 143, 192, 196, 232, 234, 264, 265, 265, 270], "ζ = 1": [13, 13, 54, 54, 56, 56, 78, 78, 96, 96, 99, 99, 117, 117, 142, 142, 193, 193, 235, 235, 264, 264, 267, 267]}, "(ζ, ζ, 0)": {"ζ = 0": [0, 0, 0, 62, 63, 64, 69, 78, 79, 79, 102, 106, 111, 129, 141, 157, 167, 211, 227, 233, 256, 259, 268, 285], "ζ = 1/8*": [15, 19, 32, 61, 64, 67, 70, 74, 77, 83, 101, 103, 112, 125, 141, 156, 169, 209, 227, 233, 258, 260, 268, 283], "ζ = 1/4*": [27, 34, 56, 59, 67, 68, 71, 72, 76, 90, 93, 103, 114, 118, 140, 154, 174, 205, 227, 232, 261, 262, 267, 279], "ζ = 3/8*": [35, 44, 57, 60, 60, 65, 73, 73, 84, 93, 94, 103, 115, 115, 141, 149, 182, 198, 228, 232, 263, 264, 266, 273], "ζ = 1/2": [41, 41, 55, 55, 63, 63, 74, 74, 87, 87, 104, 104, 114, 114, 144, 144, 190, 190, 230, 230, 264, 264, 269, 269]}, "(0, 0, ζ)": {"ζ = 0": [0, 0, 0, 62, 62, 64, 76, 78, 79, 79, 102, 102, 123, 129, 129, 157, 167, 211, 227, 237, 256, 256, 268, 268], "ζ = 1/4*": [18, 18, 31, 60, 60, 63, 74, 78, 78, 80, 102, 102, 122, 131, 131, 153, 169, 212, 226, 237, 257, 257, 268, 268], "ζ = 1/2*": [31, 31, 53, 53, 56, 62, 72, 77, 77, 86, 100, 100, 118, 136, 136, 142, 174, 210, 227, 236, 261, 261, 267, 267], "ζ = 3/4*": [24, 24, 54, 54, 56, 57, 77, 77, 87, 93, 99, 99, 114, 129, 140, 140, 183, 202, 232, 236, 264, 264, 265, 265], "ζ = 1": [13, 13, 54, 54, 56, 56, 78, 78, 96, 96, 99, 99, 117, 117, 142, 142, 193, 193, 235, 235, 264, 264, 267, 267]}}, "density_of_states": {"bin_width_cm-1": 20, "percent_of_modes": [0, 4, 12, 18, 11, 11, 6, 4, 2, 4, 3, 8, 0, 16, 0]}, "mean_frequency_cm-1": 136, "mean_frequency_by_element_cm-1": {"Ba": 76, "Ge": 179, "As": 144}, "debye_temperature_of_the_mean_frequency_K": 261, "widest_gap_cm-1": 19, "branch_groups": [{"branches": 16, "range_cm-1": [0, 157], "kinetic_energy_percent": {"As": 44, "Ba": 37, "Ge": 18}}, {"branches": 2, "range_cm-1": [167, 212], "kinetic_energy_percent": {"As": 93}}, {"branches": 2, "range_cm-1": [225, 237], "kinetic_energy_percent": {"As": 62, "Ge": 37}}, {"branches": 4, "range_cm-1": [256, 285], "kinetic_energy_percent": {"Ge": 56, "As": 44}}], "zero_point_energy_meV_per_atom": 25.3, "vibrational_free_energy_meV_per_atom": {"50 K": 24, "100 K": 18, "200 K": -8, "298 K": -45, "600 K": -202, "1000 K": -470}, "vibrational_entropy_J_per_K_mol_atoms": {"50 K": 7.1, "100 K": 17.2, "200 K": 31.4, "298 K": 40.7, "600 K": 57.7, "1000 K": 70.4}, "isochoric_heat_capacity_J_per_K_mol_atoms": {"50 K": 10.9, "100 K": 18.0, "200 K": 22.6, "298 K": 23.8, "600 K": 24.7, "1000 K": 24.8}, "isochoric_specific_heat_at_298_K_J_per_g_K": 0.265, "mean_on_site_force_constant_N_per_m": {"Ba": 54, "Ge": 166, "As": 118}, "rms_displacement_along_one_axis_at_298_K_Å": {"Ba": 0.124, "Ge": 0.102, "As": 0.121}, "rms_displacement_along_one_axis_at_0_K_Å": {"Ba": 0.044, "Ge": 0.043, "As": 0.047}, "rms_displacement_by_axis_at_298_K_Å": {"Ba": {"c": 0.142, "perpendicular to c": 0.115}, "Ge": {"c": 0.105, "perpendicular to c": 0.101}, "As": {"c": 0.153, "perpendicular to c": 0.101}}}, "structure": {"cell": {"a": 7.458, "c": 8.034}, "sites": [["Ba", "4a", 0, 0, 0], ["Ge", "4b", 0, 0, 0.5], ["As", "8d", 0.3405, 0.25, 0.125]], "relaxed_in": "r²SCAN+rVV10", "starting_structure": "a calculated one from the Alexandria database"}, "ground_state": {"method": "r²SCAN+rVV10", "program": "dft", "energy_above_hull_meV_per_atom": 43, "magnetic_order": "none"}, "notes_on_the_results": {"notes": ["For the interpolation, each force constant, apart from the dipoles' part, which is summed by Ewald's method, is shared among its pair's periodic images, with weights that fall as the seventh power of their distance, and the shares are then adjusted to meet Born and Huang's conditions of rotational invariance and zero stress. That leaves the modes at the superlattice's own wavevectors as they were calculated.", "The zone's boundary is listed only where a wave doubles the cell. The softest mode there has 63% of its kinetic energy on As and 31% on Ba. As moves furthest.", "The dispersion's lines are in the reciprocal axes of the conventional cell, and run from Γ up to the wave that doubles the primitive cell. A point with * is interpolated, which is least sure for the lowest branches, and can make a real mode imaginary, or an imaginary one real. At ζ = 0 the longitudinal modes have their shift for that direction.", "The remaining notes are on the crystal's structure and ground state.", "In r²SCAN+rVV10, a gap as narrow as this crystal's is often half the real one, or less."]}, "run_times": {"this_property": ["r²SCAN+rVV10 single point (8 atoms, 256 k-points): 32 s on 4 vCPUs (Intel Xeon).", "r²SCAN+rVV10 single point, 30 runs: from 19 s (8 atoms, 256 k-points) to 58 s (16 atoms, 128 k-points) on 16 vCPUs, summing to 18 min.", "r²SCAN DFPT permittivity and Born charges with their ground state (8 atoms, 192 k-points, 8×8×8 k-mesh for the density and further k-points of its own for the field's response): 2.6 min on 16 vCPUs (Intel Xeon).", "phonopy, phonon spectrum and thermal properties from given force constants (8 atoms): 2 s on 4 vCPUs (AMD EPYC).", "phonopy, phonon spectrum and thermal properties from given force constants (8 atoms): 4 s on 1 vCPU (Intel Xeon).", "phonopy, phonon density of states from given force constants (8 atoms): 1 s on 1 vCPU (Intel Xeon).", "phonopy, phonon dispersion from given force constants (8 atoms): 1 s on 1 vCPU (Intel Xeon).", "Together these used 5.5 vCPU-hours."]}}